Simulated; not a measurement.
{"formula": "BaAg6Te4", "space_group": "Cm", "property": "band gap under pressure", "method": {"name": "r²SCAN+rVV10, from cells of slightly less and more volume with the shape and atoms relaxed, at 0 K", "program": "dft", "known_error": "In our tests of r²SCAN on nine mostly stiff crystals without moments, the gap's dE/d ln V was on average 1.0 eV from the measured one and its dE/dP 7 meV per GPa, though a soft crystal's error per GPa can be many times that."}, "notes": ["The slopes leave out spin–orbit coupling, which can change them.", "The remaining notes are on the crystal's structure and ground state.", "r²SCAN+rVV10 puts Cu's and Ag's filled d levels too high, so such a compound's gap is typically 0.6 to 1.1 eV too narrow, and can close."], "caution": "Some of these results are doubtful; see the notes after them.", "values": {"gap_slope_with_pressure_meV_per_GPa": -81.5, "gap_slope_with_log_volume_eV": 3.27, "least_direct_gap_slope_with_log_volume_eV": 3.27, "hydrostatic_bulk_modulus_GPa": 40.1}, "structure": {"cell": {"a": 10.076, "b": 10.089, "c": 7.342, "beta": 127.37}, "sites": [["Ag", "2a", 0, 0, 0], ["Ag", "2a", 0.3083, 0, 0.6148], ["Ag", "4b", 0.0931, 0.25, 0.9002], ["Ag", "4b", 0.4282, 0.1433, 0.4034], ["Ba", "2a", 0.8618, 0, 0.3947], ["Te", "2a", 0.2475, 0, 0.9349], ["Te", "2a", 0.668, 0, 0.8151], ["Te", "4b", 0.1238, 0.2245, 0.317]], "relaxed_in": "r²SCAN+rVV10", "starting_structure": "a calculated one from the Alexandria database"}, "ground_state": {"method": "r²SCAN+rVV10", "program": "dft", "energy_above_hull_meV_per_atom": 79, "band_gap_eV": 0.28, "band_gap_with_spin_orbit_eV": 0.2, "magnetic_order": "none"}, "notes_on_the_results": {"notes": ["With 1% less and more volume (steps of 0.01 in ln V), and the shape and atoms relaxed, the pressure changes by +0.41 and −0.39 GPa, which is a bulk modulus of 40.1 GPa. Each 1% of volume changes a by −0.05%, b by 0.34% and c by 0.31%, and the angles too.", "The r²SCAN+rVV10 gap changes by −33 meV when squeezed and by +32 meV when stretched, so dE/d ln V is 3.27 eV and dE/dP is −81.5 meV per GPa.", "The gap stays direct, so the least direct gap has nearly the same slope.", "Its elastic constants didn't settle whether the structure is mechanically stable, and these results are for it with its symmetry kept."]}, "run_times": {"this_property": ["r²SCAN+rVV10 relaxation in a fixed cell, 7 runs (11 atoms, 120 k-points): from 10 s (1 step) to 44 s (4 steps) on 16 vCPUs, summing to 3.2 min.", "r²SCAN+rVV10 single point with band energies, 3 runs (11 atoms, 72 k-points, bands at 144 k-points): 15 to 16 s each on 16 vCPUs (AMD EPYC), summing to 46 s.", "Together these used 64 vCPU-minutes."]}}